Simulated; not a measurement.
{"formula": "ZnMnZrS4", "space_group": "Imma", "property": "relaxed structure and formation energy", "method": {"name": "r²SCAN", "program": "dft", "known_error": "On magnetic metals in our tests, it missed measured formation enthalpies by 0.08 eV per atom and volumes by 2% on average. Its competing phases and elements may have used any of our builds. Put on one zero, their energies agreed within 0.13 meV per atom in nine of ten, but about one magnetic run in fifty ended in another state."}, "notes": ["A learned potential took the relaxation's first steps, and DFT finished it. No distortion of lower symmetry was looked for, except any that an order of spins or orbitals brings, so the crystal may be unstable against one.", "The hull is built from a list of measured and predicted phases of these elements, in the same method. Most of those were relaxed by a learned potential and then loosely by DFT, which in a few left the potential's cell as it was.", "In our tests the cohesive energies of 22 transition metals missed by 0.4 eV per atom on average, and a compound carries its elements' errors in proportion.", "A label such as S1 counts that element's sites, in the structure's order.", "Our list of phases has no other structure of this formula, so none was compared.", "r²SCAN can give a metal moments that are too large, or that the real one lacks, and can choose the wrong order."], "caution": "Some of these results are doubtful; see the notes after them.", "values": {"formation_energy_eV_per_atom": -1.317, "energy_above_hull_meV_per_atom": 52, "cohesive_energy_eV_per_atom": 4.49, "band_gap_eV": 0.0, "states_at_fermi_level_per_eV_per_atom": 0.06, "unenhanced_sommerfeld_coefficient_mJ_per_K2_per_mol_of_atoms": 0.15, "density_g_per_cm3": 3.94, "volume_Å3_per_atom": 20.43, "magnetic_order": "antiferromagnetic", "kind_of_order_is_decided_in_this_method": true, "net_moment_μB_per_formula_unit": 0.0, "dimensions_of_bonding": 3, "is_polar": false, "nearest_neighbours_Å": {"Zn–S": 2.31, "Mn–S": 2.53, "Zr–S": 2.56}, "neighbours": {"Zn": "4 S (2 at 2.31 and 2 at 2.39 Å) [ZnS₄ tetrahedron, angles 103 to 116°]", "Mn": "6 S (4 at 2.53 and 2 at 2.64 Å) [MnS₆ octahedron]", "Zr": "6 S (2 at 2.56 and 4 at 2.58 Å) [ZrS₆ octahedron]", "S1": "1 Zn at 2.31 Å, 2 Mn at 2.53 Å and 1 Zr at 2.56 Å", "S2": "1 Zn at 2.39 Å, 2 Zr at 2.58 Å and 1 Mn at 2.64 Å"}, "shortest_distances_of_other_pairs_Å": {"Mn–Mn": 3.66, "Mn–Zr": 3.71, "Zr–Zr": 3.71}, "lowest_mixture_of_other_formulas": [{"formula": "ZrS2", "space_group": "P-3m1", "share_of_atoms": 0.429, "formation_energy_eV_per_atom": -1.793, "structure_is_from": "the Materials Project"}, {"formula": "MnS", "space_group": "F-43m", "share_of_atoms": 0.286, "formation_energy_eV_per_atom": -1.12, "structure_is_from": "the Materials Project"}, {"formula": "ZnS", "space_group": "F-43m", "share_of_atoms": 0.286, "formation_energy_eV_per_atom": -0.982, "structure_is_from": "the Materials Project"}], "energy_above_that_mixture_meV_per_atom": 52}, "structure": {"cell": {"a": 7.314, "b": 7.418, "c": 10.545}, "sites": [["Zn", "4e", 0, 0.25, 0.6413], ["Mn", "4c", 0.25, 0.25, 0.25], ["Zr", "4a", 0, 0, 0], ["S", "8h", 0, 0.0142, 0.2421], ["S", "8i", 0.2444, 0.25, 0.0001]], "relaxed_in": "r²SCAN", "before_relaxation": {"source": "a calculated one from the Alexandria database", "space_group": "Imma", "cell": {"a": 7.363, "b": 7.376, "c": 10.598}, "sites": [["Zn", "4e", 0, 0.25, 0.6392], ["Mn", "4c", 0.25, 0.25, 0.25], ["Zr", "4a", 0, 0, 0], ["S", "8h", 0, 0.0195, 0.2437], ["S", "8i", 0.2449, 0.25, 0.0004]]}}, "notes_on_the_results": {"notes": ["The states at the Fermi level are averaged over about 0.1 eV. Its bands overlap so little that this average may be what gives it most of them, so they and the Sommerfeld coefficient are only rough.", "Through its 4 S, Zn shares corners with 6 Mn and 6 Zr. Through its 6 S, Mn shares edges with 2 Mn and 4 Zr, and corners with 6 Zn. Through its 6 S, Zr shares edges with 4 Mn and 2 Zr, and corners with 6 Zn.", "The formation energy is relative to hcp Zn, antiferromagnetic δ-Mn (lower in r²SCAN than its usual form), ω-Zr (lower in r²SCAN than its usual form) and orthorhombic S₈.", "The MnS in the mixture lies 45 meV per atom below its usual form, which is in space group Fm-3m (COD 9008675).", "It has no gap, as the valence and conduction bands overlap, by at least 0.04 eV.", "Its bands, in r²SCAN, touch or overlap only slightly, and that functional can close a real gap."]}, "run_times": {"relaxation_and_ground_state": ["The learned potential PET-OMat, first guess at the structure, which DFT may not use (14 atoms): 8 s on 4 vCPUs (Intel Xeon).", "r²SCAN single point (14 atoms, 48 k-points, spin-polarised): 13 s on 4 vCPUs (AMD EPYC).", "r²SCAN single point, 11 runs (spin-polarised): from 10 s (14 atoms, 180 k-points, light settings) to 49 s (28 atoms, 108 k-points, light settings) on 16 vCPUs (AMD EPYC), summing to 4.6 min.", "r²SCAN relaxation, 2 runs (spin-polarised): 23 s (14 atoms, 5×5×5 k-mesh, 6 steps) and 38 s (28 atoms, 72 k-points, 5 steps) on 16 vCPUs (AMD EPYC).", "r²SCAN single point with band energies, 3 runs (28 atoms, 150 k-points, spin-polarised): from 40 s (bands at 25 k-points) to 85 s (bands at 107 k-points) on 16 vCPUs (AMD EPYC), summing to 2.9 min.", "Together these used 2.3 vCPU-hours."]}}